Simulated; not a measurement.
{"fragment": "CNH2", "formula": "CH2N", "face": "RuAl(110)", "about": "Part of a network of reactions for the thermal atomic layer deposition of RuAl on itself. The slab was cut from the crystal at rev-vdW-DF2's lattice (a = 2.993 Å), and is 6.3 Å thick, with its lowest 50% of atoms held and Al and Ru outermost. In rev-vdW-DF2 its surface energy is 42% above that of the lowest face that was tried, (100), at chemical potentials midway between those of the film's equilibria with its two neighbouring solids. In rev-vdW-DF2's tests of this slab with Cl, CO and an adatom, a finer k-mesh than the energies' moved an energy of adsorption by up to 0.007 eV (0.4%), a wider cell (where the site was the same) by 0.01 eV (0.6%), and more held layers by 0.05 eV (2.7%), where the percentages are of those energies' mean size. The clean slab has no moment in rev-vdW-DF2, but r²SCAN+rVV10 has a magnetic state that is 1 meV an atom lower, which isn't used.", "method": "Plane-wave PAW DFT. rev-vdW-DF2 made the structures and vibrations, from starts that learned potentials proposed, and r²SCAN+rVV10, optB88-vdW and RPBE are single points on those structures. optB88-vdW is close kin to rev-vdW-DF2, so their agreement shows little, and RPBE has no dispersion, so it binds large fragments too weakly. A star marks what is adsorbed. Each fragment is alone in its cell on a clean face, where a film that grows is crowded and rough. Energies are electronic, with no zero-point energy unless they say so. The slab is Al32Ru32, with its lowest 32 atoms held, in a cell of 1.01 nm² by 22.5 Å, with a dipole correction. Its k-mesh is 2×2 shifted for structures and 3×3 for energies, which are extrapolated from a Gaussian smearing of 0.2 eV. Each energy had a search for lower electronic states. rev-vdW-DF2's also tested for a magnet, and the other methods have spin only where it found one. Free molecules and solids were relaxed in rev-vdW-DF2 too, in cells and meshes of their own, and each method has one cutoff for them and the slab. Atoms count as bonded within 1.22 times the sum of their covalent radii plus 0.1 Å, and hollows of different stacking aren't told apart. Wavenumbers are with the slab held still, so by the reduced mass the stretch of a bond to one of its atoms is too low, by up to about half where that atom is much the lighter.", "search": "The learned potential PET-MAD relaxed 40 starts, which were made by docking it at random sites. It then tried 16 changes to the lowest. Another learned potential relaxed 96 more starts. DFT relaxed 2 of the proposed structures.", "known_errors": ["Against 9 binding energies of H, O and small molecules on Ru, Rh and Ir, derived from measurements, the mean absolute error was 0.33 eV (29% of the mean size) in rev-vdW-DF2, 0.49 (43%) in r²SCAN+rVV10, 0.33 (29%) in optB88-vdW and 0.29 (25%) in RPBE. In rev-vdW-DF2, all of them were too strong. RPBE's error is mostly that of NH₃ and two alkanes, which it binds too weakly or not at all. In rev-vdW-DF2, 7 differences between them of over 0.2 eV (0.61 on average) were 25% off, and 100% had the right sign. So rev-vdW-DF2 missed our pass mark (0.2 eV and 25%, with differences under 50% off and 85% right in sign). Trends between faces are barely tested. No measured case had a halogen, a precursor or a large ligand, or was on Mo or a compound.", "A random 75 early fragments were searched again, about three times as hard and from another seed. In rev-vdW-DF2 that found a state over 0.1 eV lower (3% of a mean formation energy) in 6 of them, by at most 0.8 eV. The larger ones among them had had about 50 to 65 starts on PET-MAD, where later ones have 112."], "formation_energy_eV": {"reaction": "CH4(g) + NH3(g) → CNH2* + 2.5 H2(g)", "rev-vdW-DF2": 0.56, "r²SCAN+rVV10": 0.63, "optB88-vdW": 0.62, "RPBE": 1.21, "range": "0.65 eV, 86% of their mean size (0.07 eV without RPBE)", "signs": "agree"}, "in_rev-vdW-DF2": {"bonded": "C to 1 Al and 2 Ru", "bonds_to_the_slab_Å": {"C1–Ru(s)": [1.97, 1.97], "C1–Al(s)": [2.53]}, "own_bonds_Å": {"C1–N2": 1.34, "N2–H3": 1.02, "N2–H4": 1.02}, "bader_charge_e": -0.4, "bader_charges_e": {"C1": -0.06, "N2": -1.15, "H3": 0.4, "H4": 0.4}, "work_function_eV": {"clean": 4.91, "with_it": 4.17}, "d_band_centre_of_the_bonded_atoms_when_clean_eV": -0.83, "largest_move_of_a_slab_atom_Å": 0.09, "wavenumbers_cm-1": "64 181 309 363 396 397 502 1077 1318 1558 3395 3510", "poses_and_their_eV_above_it_on_the_structures_mesh": [["C to 1 Al and 2 Ru", 0.0], ["C to 1 Al and 2 Ru; N to 1 Ru", 0.45]], "structure_Å": "C1 0.00 0.00 1.34; N2 0.01 -0.01 2.68; H3 -0.49 -0.72 3.21; H4 0.52 0.70 3.21; Al(s) 1.75 -1.24 -0.02; Ru(s) 0.85 1.23 0.06; Ru(s) -0.88 -1.21 0.06"}, "run_times": ["a search for a fragment's poses with the learned potential PET-MAD (68 atoms): 240 s on 16 vCPUs (Intel Xeon).", "relaxations with a learned potential, and not DFT (68 atoms): 8 s on one shared H100.", "rev-vdW-DF2 relaxation of a slab, 3 runs (64 to 68 atoms): 22 to 121 s each on 16 vCPUs (AMD EPYC, Intel Xeon).", "rev-vdW-DF2 single point on a slab, with a search for lower electronic states, 3 runs (64 to 68 atoms): 40 to 566 s each on 16 vCPUs (Intel Xeon).", "r²SCAN+rVV10 single point on a slab, with a search for lower electronic states, 2 runs (64 to 68 atoms): 60 to 197 s each on 16 vCPUs (AMD EPYC, Intel Xeon).", "optB88-vdW single point on a slab, with a search for lower electronic states, 2 runs (64 to 68 atoms): 61 to 92 s each on 16 vCPUs (Intel Xeon).", "RPBE single point on a slab, with a search for lower electronic states, 2 runs (64 to 68 atoms): 22 to 69 s each on 16 vCPUs (Intel Xeon).", "rev-vdW-DF2 force constants of an adsorbate by finite differences in the DFT code (68 atoms): 252 s on 16 vCPUs (Intel Xeon)."]}